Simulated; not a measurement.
{"formula": "TbPdGa2", "space_group": "Cmcm", "property": "plasma frequency and Fermi velocity", "method": {"name": "r²SCAN", "program": "Our DFT code and BoltzTraP2 26.3.1", "known_error": "In our tests on 28 metals, its plasma frequencies missed the measured ones by 13% in the median and were mostly too high, most of all in the magnets Fe and FeSn, at 1.7 and 2.6 times the measured."}, "notes": ["BoltzTraP2 interpolated the bands from 630 irreducible k-points. The sums over the Fermi surface are at 300 K, without spin–orbit coupling. The plasma frequency is Drude's, unscreened. All electrons are taken to have one mean free path λ, which isn't calculated. Correlations that make electrons heavier are left out.", "The remaining notes are on the crystal's structure and ground state.", "Tb is calculated as trivalent, with its 4f electrons held in the core, so their moment and levels are left out. Its PAW file is pslibrary's, regenerated with an added f projector that was set by agreement with VASP."], "values": {"plasma_frequency_eV": 4.36, "rms_fermi_velocity_1e5_m_per_s": 5.88, "resistivity_times_mean_free_path_1e-16_ohm_m2": 15.9, "lowest_plasma_frequency_eV": 4.29, "highest_plasma_frequency_eV": 4.47, "resistivity_times_mean_free_path_along_best_axis_1e-16_ohm_m2": 14.2, "resistivity_times_mean_free_path_along_worst_axis_1e-16_ohm_m2": 16.9}, "structure": {"cell": {"a": 4.418, "b": 10.105, "c": 6.577}, "sites": [["Tb", "4c", 0, 0.0896, 0.25], ["Pd", "4c", 0, 0.7998, 0.25], ["Ga", "8f", 0, 0.3729, 0.0546]], "relaxed_in": "r²SCAN", "starting_structure": "a calculated one from the Materials Project"}, "ground_state": {"method": "r²SCAN", "program": "our DFT code", "energy_above_hull_meV_per_atom": 0, "magnetic_order_without_4f_moments": "none"}, "notes_on_the_results": {"notes": ["The plasma frequency is 4.47 eV along a, 4.32 along b and 4.29 along c, with a root mean square of 4.36. On their own k-mesh, these sums have 0.39 states per eV and atom at the Fermi level.", "The resistivity times λ is 14.2 × 10⁻¹⁶ Ω m² along a, 16.9 along c and 16.9 along b, with a harmonic mean of 15.9."]}, "run_times": {"this_property": ["Our DFT code, r²SCAN single point with band energies (8 atoms, 288 k-points, bands at 108 k-points): 20 s on 4 vCPUs (AMD EPYC).", "Our DFT code, r²SCAN single point with band energies, 4 runs (8 atoms, 288 k-points): from 11 s (bands at 240 k-points) to 22 s (bands at 630 k-points) on 16 vCPUs (AMD EPYC), summing to 60 s.", "BoltzTraP2, band interpolation and Boltzmann transport, 3 runs (8 atoms, 7 bands): from 6 s (108 irreducible k-points) to 8 s (240 irreducible k-points) on 4 vCPUs (AMD EPYC), summing to 21 s.", "Together these used 19 vCPU-minutes."]}}